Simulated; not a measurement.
{"formula": "Ce4PaS10", "space_group": "I4/m", "property": "Bader charges", "method": {"name": "r²SCAN, with Bader's analysis of the density", "program": "our DFT code", "known_error": "In our tests on over 100 crystals, our DFT code's and VASP's mean charges of an element differed by 0.01 e in the median, and by about 0.3 e at most, in perchlorates, where our DFT code's match a calculation with all the electrons."}, "notes": ["A Bader charge is not an oxidation state: in a salt it's usually smaller, and in an alloy it also counts how the atoms share the space.", "Our own script averages the atoms' charges, and gives any maximum of the density on a bond between two like atoms of a non-metal or metalloid to those atoms.", "Electrons between the atoms, as in an electride, count as an atom's unless the density has a maximum there.", "The values leave out spin–orbit coupling.", "The remaining notes are on the crystal's structure and ground state.", "Few compounds of Pa have been made, so a missing competing phase is likelier than usual.", "r²SCAN leaves the 4f electron of trivalent Ce at the Fermi level, which can make an insulator a metal. A partly filled 4f shell has several states in r²SCAN, and a calculation can end in one that is up to 0.1 eV per atom above the lowest.", "r²SCAN can give a metal moments that are too large, or that the real one lacks, and can choose the wrong order."], "caution": "The crystal's structure or ground state is in some doubt; see the notes after the results.", "structure": {"cell": {"a": 10.365, "c": 6.571}, "sites": [["Ce", "8h", 0.1993, 0.4011, 0], ["Pa", "2a", 0, 0, 0], ["S", "4d", 0, 0.5, 0.25], ["S", "16i", 0.0991, 0.195, 0.2443]], "relaxed_in": "r²SCAN", "starting_structure": "a calculated one from the Alexandria database"}, "values": {"mean_charges_e": {"Ce": 1.98, "Pa": 2.38, "S": -1.03}, "mean_basin_volumes_Å3": {"Ce": 18.4, "Pa": 18.5, "S": 26.1}}, "ground_state": {"method": "r²SCAN", "program": "our DFT code", "energy_above_hull_meV_per_atom": 18, "magnetic_order": "ferromagnetic"}, "notes_on_the_results": {"notes": ["The remaining notes are on the crystal's structure and ground state.", "In its magnetic order, a distortion shifts atoms by up to 0.02 Å, which is averaged out in the structure that is given.", "The ground state's Fermi level lies less than 0.1 eV above a gap of about 0.8 eV, with 1 electron between them for every 15 atoms."]}, "run_times": {"this_property": ["Our DFT code, r²SCAN single point with Bader charges (15 atoms, 256 k-points, spin-polarised): 4.4 min on 16 vCPUs (AMD EPYC)."]}}